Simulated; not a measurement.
{"formula": "Ba2Pd4In3Bi", "space_group": "P-4m2", "property": "optical response and colour of a metal", "method": {"name": "r²SCAN", "program": "dft", "known_error": "In our tests on 21 metals, its reflectance near 633 nm missed the measured one by 4 percentage points in the median, but by 19 to 28 in copper, TiN and AuAl₂, and in an earlier test by 38 in VN."}, "notes": ["The spectrum is that of independent particles, without local fields or spin–orbit coupling. The free electrons' damping isn't calculated, but taken as 0.1 eV. The transitions between bands are smeared by 0.1 eV, and their lifetimes, which would smooth peaks and dips, are left out.", "A reflectance is a flat surface's at normal incidence, and the colour is that of its mirror reflection in daylight. They and ε are means over polarisations. The film is free-standing and has that mean ε, and the sunlight is AM1.5G. The sphere is far smaller than the wavelength, and a value for a range is a mean over photon energy.", "The lowest plasmon is taken as the first energy at which ε₁ rises through zero with an ε₂ under 2, or under 5 if that zero is sharp. The strongest peak of energy loss can lie far higher. Over 8 eV ε₁ often grazes zero, so the plasmon can be many eV wide, and another zero could have counted. Its energy hasn't been tested against measurement."], "values": {"unscreened_plasma_energy_of_free_electrons_eV": 3.81, "least_unscreened_plasma_energy_over_polarisations_eV": 2.21, "polarisation_of_plasmon_and_onset": "across c", "lowest_plasmon_eV": 10.17, "interband_onset_eV": null, "reflectance_percent": {"450 nm": 38, "550 nm": 64, "633 nm": 73, "650 nm": 74}, "permittivity_at_633_nm": {"ε1": -12, "ε2": 9.4}, "interband_ε2": {"0.5 eV": 71, "0.75 eV": 42, "1 eV": 36, "1.25 eV": 39, "1.5 eV": 26, "2 eV": 8.5, "3 eV": 6.3, "5 eV": 5.0}, "plasmonic_quality_−ε1/ε2_at_633_nm": 1.3, "colour_CIELAB": {"L*": 84, "a*": -1, "b*": 23, "C*": 23}, "sunlight_absorbed_by_an_opaque_piece_percent": 35, "daylight_through_a_10_nm_film_percent": 46, "width_of_hyperbolic_range_eV": 0.0, "absorption_of_a_small_sphere_in_water_um2_per_um3": {"400 to 700 nm": 33, "700 to 1350 nm": 4.0}, "mean_interband_ε2_from_800_to_2500_nm": 40}, "structure": {"cell": {"a": 4.859, "c": 10.67}, "sites": [["Ba", "2g", 0, 0.5, 0.2393], ["Pd", "1a", 0, 0, 0], ["Pd", "1b", 0.5, 0.5, 0], ["Pd", "2g", 0, 0.5, 0.6308], ["In", "1c", 0.5, 0.5, 0.5], ["In", "2g", 0, 0.5, 0.8856], ["Bi", "1d", 0, 0, 0.5]], "relaxed_in": "r²SCAN", "starting_structure": "a calculated one from the Alexandria database"}, "ground_state": {"method": "r²SCAN", "program": "dft", "energy_above_hull_meV_per_atom": 92, "magnetic_order": "none"}, "notes_on_the_results": {"notes": ["The free electrons' plasma energy is 3.81 eV (4.4 across c and 2.2 along c). The plasmon is given for light polarised across c, where the crystal conducts best. That polarisation's ε₁ first rises through zero at 3.97 eV, but with an ε₂ of 5.5 that is too damped to count as a plasmon. The lowest zero that is sharp, or has little loss, is the plasmon at 10.17 eV.", "Up to 8 eV, the mean ε₂ of the transitions between bands has a local peak of 6.8 at 4.2 eV. For light polarised across c, the ε₂ of the transitions between bands is already over 1 at 0.3 eV, the lowest energy that is looked at, so no onset is given. A clear window, in which it stays under 1 just above the plasmon, is looked for only where the plasmon lies under 5 eV.", "At 633 nm, depending on the polarisation, it reflects 76% across c and 68% along c, a contrast of 8 points.", "Between 0.5 and 5 eV, a small sphere of it in water absorbs with its most prominent peak at 2.67 eV, where its cross-section for each volume is 57 μm² per μm³ and ε is −3.1 + 4.7i for the polarisation that absorbs most. By 5 eV that cross-section has risen further, to 87. The sphere's plasmon needs ε₁ near −3.5 and a small ε₂.", "From 2.80 eV to 3.96 eV, ε₁ is negative for one polarisation and positive for another, and that is the widest of several such stretches. But to count as hyperbolic it has to be larger in size than ε₂ in both, and no such range is 0.05 eV wide. Within that stretch it comes nearest at 3.20 eV, where ε is −1.7 + 6.0i across c and 2.1 + 6.4i along c."]}, "run_times": {"this_property": ["r²SCAN single point with independent-particle optics (10 atoms, 256 k-points, 128-point k-mesh for the optics, 176 bands, k·p interpolation between the k-points): 2.8 min on 4 vCPUs (AMD EPYC)."]}}